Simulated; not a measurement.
{"step": "Rh(MeCp)(chd)* + O* → Rh(chd)* + cyclo[C(CH3)(O)CHCHCHCH]*", "covered_by": "O*, 12 in the cell, or 7.6 a nm²", "abbreviations": {"MeCp": "methylcyclopentadienyl, C6H7", "chd": "1,3-cyclohexadiene, C6H8"}, "face": "Rh(111)", "about": "Part of a network of reactions for the thermal atomic layer deposition of Rh on itself. The slab was cut from the crystal at rev-vdW-DF2's lattice (a = 3.811 Å), and is 6.6 Å thick, with its lowest 50% of atoms held. In rev-vdW-DF2's tests of this slab with Cl, CO and an adatom, a finer k-mesh than the energies' moved an energy of adsorption by up to 0.01 eV (0.6%), a wider cell (where the site was the same) by 0.04 eV (2.1%), and more held layers by 0.06 eV (3.0%), where the percentages are of those energies' mean size. The clean slab has no moment in rev-vdW-DF2, but r²SCAN+rVV10 has a magnetic state that is 3 meV an atom lower, which isn't used.", "method": "Plane-wave PAW DFT in our DFT code. rev-vdW-DF2 made the structures and vibrations, from starts that learned potentials proposed, and r²SCAN+rVV10, optB88-vdW and RPBE are single points on those structures. optB88-vdW is close kin to rev-vdW-DF2, so their agreement shows little. RPBE has no dispersion, so it binds large fragments too weakly, to the slab and to each other. A star marks what is adsorbed. Energies are electronic, with no zero-point energy unless they say so. PET-MAD ran with D3 dispersion. The slab is Rh100, with its lowest 50 atoms held, in a cell of 1.57 nm² by 27.5 Å, with a dipole correction. Its k-mesh is 2×2 shifted for structures and 3×3 for energies, which are extrapolated from a Gaussian smearing of 0.2 eV. Each energy had a search for lower electronic states. rev-vdW-DF2's also tested for a magnet, and the other methods have spin only where it found one. In a bond or a structure the slab's atoms are marked (s) and the layer's (l), and z is from the slab's highest atom under the layer alone. Atoms count as bonded within 1.22 times the sum of their covalent radii plus 0.1 Å, and hollows of different stacking aren't told apart. Wavenumbers are with the slab held still, so by the reduced mass the stretch of a bond to one of its atoms is too low, by up to about half where that atom is much the lighter. The layer is held still too, so the stretch of a heavy atom's bond to one of its light atoms can be several times too low. The layer's copies are spectators, and whatever the equation names is added to them. Every structure has that same count, which stay whole on the slab but are arranged anew, and its energy is taken against the layer alone, as its own search arranged it, which needn't be the lowest way. What is added can squeeze the spectators into the rest of a small cell, which can cost more than on a wide face at this coverage. Only a metal atom that is added, bare or in a complex, may bond to spectators, and not if one of its ligands is their like. Any other bond to one counts as another species, and so as another step. Whether such a layer would form, or last at a process's temperature, isn't tested here. Each reactant and product is at its lowest found, in a cell of its own with the whole layer. But Rh(MeCp)(chd)* was sought by landing the free molecule, so a lower form may lie behind a barrier. A path may pass through such a form, and the values still count from the given one.", "the_layer_alone_in_rev-vdW-DF2": {"copies_by_their_bonds": {"O to 3 Rh": 12}}, "search": "The learned potential PET-MAD began 64 scans, tried tops in 80 further arrangements of the spectators, and refined the lowest. DFT tried 2 of its lowest paths, and a lower one may exist. Moves between sites, of the spectators too, are taken to be faster than the step.", "known_errors": ["Against 15 barriers of small molecules on Ru, Rh, Ir and NiAl, derived from measurements (three are those of functionals that match molecular beams, one of them RPBE), the mean absolute error was 0.41 eV (46% of the mean size) in rev-vdW-DF2, 0.50 (55%) in r²SCAN+rVV10, 0.35 (39%) in optB88-vdW and 0.16 (18%) in RPBE. On average rev-vdW-DF2 put the 7 from the gas 0.56 eV (77%) too low, the 5 splittings on the surface 0.29 eV (31%) too low and the 3 recombinations 0.28 eV (22%) too high. In rev-vdW-DF2, 29 differences between them of over 0.2 eV (0.87 on average) were 58% off, and 86% had the right sign. So rev-vdW-DF2 missed our pass mark (0.2 eV and 25%, with differences under 50% off and 85% right in sign). RPBE met it. Trends between faces are barely tested. No measured case had a halogen, a precursor or a large ligand, or was on Mo or a silicide.", "In all 26 whole reactions that were checked against tabulated enthalpies (of metal halides, carbonyls and RuO₄), all four methods put the way from the gaseous precursor to the film too far uphill, by a mean 1.6 to 1.9 eV a molecule (47% to 57% of the mean size). Their spread doesn't show this error, and how it's shared among the steps is unknown.", "That check is of clean faces. Among spectators only two values were checked, water's binding among O on Ru and CO's barrier to burning among O on Rh (with 0.44 of a layer, against the measured 0.5), and the mean absolute error was 0.18 eV (20% of the mean size) in rev-vdW-DF2, 0.33 (37%) in r²SCAN+rVV10, 0.18 (21%) in optB88-vdW and 0.27 (30%) in RPBE. These are too few for a pass.", "A lower arrangement may exist. A fragment that is no step's reactant has seldom had such a start.", "Of 161 random states and tops on covered faces, a search twice as long from another seed found one lower by over 0.1 eV for 29 (18%), by 1.12 eV at most, and only a higher one for 25. It found one for 1 of the 2 that had none.", "In 14 random cases with no spin in the narrower cells, VASP's r²SCAN+rVV10 gave the saddles' heights over their two ends within 0.008 eV of this program's on average (1.0% of their mean size), and 0.04 eV at worst."], "outcome": "On the lowest proposed path DFT couldn't converge this step's saddle, so the barrier is only an estimate, which may be too high or too low. The top is no stationary point: DFT relaxed it with its reacting coordinates held where PET-MAD's path was highest, and with springs on any other bond within the adsorbate that was about to part. Its distances from the slab were held too, as a first relaxation slid away from that point or was otherwise unsound. ", "in_rev-vdW-DF2": {"apart": {"Rh(MeCp)(chd)*": "no bond to the slab", "O*": "O to 3 Rh"}, "at_the_top": {"bonds_to_the_slab_Å": {"Rh1–Rh(s)": [2.82, 2.96, 3.1], "C17–Rh(s)": [2.14], "O29–Rh(s)": [1.98, 1.98, 2.01]}, "own_bonds_Å": {"C2–C6": 1.49, "C6–C7": 1.42, "Rh1–C9": 2.26, "C7–C9": 1.44, "Rh1–C11": 2.1, "C9–C11": 1.43, "Rh1–C13": 2.44, "C6–C13": 1.42, "C11–C13": 1.44, "Rh1–C15": 2.23, "Rh1–C17": 2.48, "C15–C17": 1.48, "Rh1–C19": 2.12, "C17–C19": 1.48, "C19–C21": 1.52, "C21–C24": 1.54, "Rh1–C27": 2.19, "C15–C27": 1.42, "C24–C27": 1.51}, "bader_charge_e": -0.16, "bader_charges_e": {"Rh1": 0.44, "C2": 0.03, "C6": -0.01, "C7": -0.06, "C9": -0.1, "C11": -0.09, "C13": -0.08, "C15": -0.12, "C17": -0.1, "C19": -0.06, "C21": 0.04, "C24": 0.05, "C27": -0.05, "O29": -0.75}, "work_function_eV": {"the_layer_alone": 6.37, "with_it": 4.7}, "wavenumbers_cm-1": "25i 21 53 61 85 101 111 127 140 154 175 195 223 255 267 308 329 340 342 367 373 406 481 485 539 552 568 590 616 725 778 789 798 798 828 840 845 871 881 898 920 935 958 967 982 1001 1003 1007 1026 1033 1052 1070 1126 1149 1206 1214 1215 1218 1224 1292 1295 1311 1351 1353 1356 1364 1397 1421 1432 1438 1451 1478 2746 2781 2913 2926 2932 2965 2979 2981 3039 3043 3043 3118 3150 3159 3176", "to_the_nearest_spectators_Å": ["H8–O(l) 2.06", "H20–O(l) 2.08", "H10–O(l) 2.17"]}}, "notes": ["Rh(MeCp)(chd)* is bound differently on the clean face (C to 1 Rh (×4)), so the two faces' values are of unlike states.", "Some of the clean face's values are from a cell of another width.", "The clean face's top is no saddle.", "The two faces' tops are bound in unlike ways, so their difference includes a change of path."], "doubts": ["Some of these results are doubtful; see the notes after them."], "notes_on_the_results": {"doubts": ["Rh(MeCp)(chd)* has no bond to the surface, but a Bader charge of +0.54 e in rev-vdW-DF2. The energy of such a transfer of charge depends on the cell's area, and these functionals tend to overstate it."]}, "run_times": ["a search for a fragment's layers with the learned potential PET-MAD (133 atoms): 1,316 s on 16 vCPUs (AMD EPYC).", "anneals by molecular dynamics, and relaxations with a learned potential, and not DFT (112 atoms): 91 s on one shared H100.", "relaxations with a learned potential, and not DFT (112 atoms): 1 s on one shared H100.", "rev-vdW-DF2 relaxation of a slab in our DFT code, 5 runs (112 atoms): 83 to 138 s each on 16 vCPUs (AMD EPYC, Intel Xeon).", "rev-vdW-DF2 single point on a slab in our DFT code, with a search for lower electronic states, 3 runs (112 atoms): 72 to 828 s each on 16 vCPUs (AMD EPYC).", "a search for a fragment's poses with the learned potential PET-MAD (128 atoms): 1,132 s on 16 vCPUs (AMD EPYC).", "a search for a step's saddles with the learned potential PET-MAD, 2 runs (129 to 141 atoms): 7,340 to 8,998 s each on 16 vCPUs (AMD EPYC).", "a search for a fragment's poses among spectators with the learned potential PET-MAD (140 atoms): 518 s on 16 vCPUs (Intel Xeon).", "rev-vdW-DF2 search for a saddle and its ends in our DFT code, with the learned potential PET-MAD choosing the steps (141 atoms): 14,381 s on 16 vCPUs (Intel Xeon).", "r²SCAN+rVV10 single point on a slab in our DFT code, with a search for lower electronic states, 2 runs (112 to 141 atoms): 408 to 1,367 s each on 16 vCPUs (AMD EPYC, Intel Xeon).", "optB88-vdW single point on a slab in our DFT code, with a search for lower electronic states, 2 runs (112 to 141 atoms): 104 to 160 s each on 16 vCPUs (AMD EPYC).", "RPBE single point on a slab in our DFT code, with a search for lower electronic states, 2 runs (112 to 141 atoms): 100 to 202 s each on 16 vCPUs (AMD EPYC).", "rev-vdW-DF2 relaxation of a held top in our DFT code, with the learned potential PET-MAD choosing the steps (141 atoms): 211 s on 16 vCPUs (AMD EPYC).", "a run of our DFT code that needed more memory (141 atoms): 1,141 s on 16 vCPUs (AMD EPYC).", "rev-vdW-DF2 single point on a slab in our DFT code, with a search for lower electronic states (141 atoms): 853 s on 32 vCPUs (Intel Xeon).", "rev-vdW-DF2 force constants of an adsorbate by finite differences in our DFT code, 5 runs (141 atoms): 1,446 to 2,893 s each on 16 vCPUs (AMD EPYC, Intel Xeon)."]}